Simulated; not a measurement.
{"formula": "NbCo2", "space_group": "Fd-3m", "property": "relaxed structure and ground state", "method": {"name": "revPBE", "program": "dft", "in_general": "The crystal is relaxed with density functional theory in a plane-wave PAW code, using revPBE, a GGA functional, with spin. DFT starts from a learned potential's guess (PET-MAD or PET-OMat) where that lies near the starting structure, and from the starting structure too where the guess goes far. A few collinear magnetic orders are tried wherever a moment survives, and the relaxation keeps the starting symmetry unless such an order lowers it. All this is at 0 K, for perfectly ordered crystals, without zero-point energy, spin–orbit coupling, a Hubbard U or long-range dispersion forces."}, "structure": {"origin_choice": 2, "cell": {"a": 6.764}, "sites": [["Nb", "8a", 0.125, 0.125, 0.125], ["Co", "16d", 0.5, 0.5, 0.5]], "relaxed_in": "revPBE", "starting_structure": "a measured one from the Crystallography Open Database", "before_relaxation": {"space_group": "Fd-3m", "origin_choice": 2, "cell": {"a": 6.774}, "sites": [["Nb", "8a", 0.125, 0.125, 0.125], ["Co", "16d", 0.5, 0.5, 0.5]]}}, "values": {"volume_Å3_per_atom": 12.89, "density_g_per_cm3": 9.05, "formation_energy_eV_per_atom": -0.14, "band_gap_eV": 0.0, "magnetic_order": "ferromagnetic", "net_spin_moment_μB_per_formula_unit": 0.62, "largest_atomic_spin_moment_μB": 0.35}, "measured": ["Measured at an unlisted temperature: a = 6.774 Å (Pargeter and Hume-Rothery, Journal of the Less-Common Metals 12, 366, 1967; COD 1525052). The relaxed volume is 0.4% smaller."], "notes_on_the_results": {"notes": ["Relaxed NbCo₂: space group Fd-3m, 6 atoms in the primitive cell, 12.89 Å³ per atom, 9.05 g/cm³", "Neighbours: Nb has 12 Co at 2.80 Å and 4 Nb at 2.93 Å. Co has 6 Co at 2.39 Å and 6 Nb at 2.80 Å [icosahedron].", "Formation energy: −0.140 eV per atom, from bcc Nb (space group Im-3m) and ferromagnetic hcp Co (space group P6_3/mmc).", "Magnetism: undecided, since the lowest states are too close to rank with confidence. One has opposed spins and no net moment, and the results here are for another, which is ferromagnetic, with a net moment of 0.62 μB per formula unit (μ₀M = 0.188 T). The moments within atomic spheres, whose radii are about 0.4 of each atom's shortest bond and so grow with it, are Nb −0.04, Co 0.35 μB. DFT often gives a metal weak moments that the real one lacks, so these may not be real.", "This is the lowest state found from seven collinear starts. On the structure relaxed from parallel spins, rougher runs with fewer k-points give the states these energies in meV per Co, by the share of Co–Co pairs that are opposed: parallel, 0; no moments, +0.9; half at 4.78 Å (0.3 μB on only 1/4 of the Co), +1.0. With the full k-points, and relaxed only where that promised a gain, the best other state lies 1.5 meV per Co higher.", "Band gap (revPBE): none, so it is a metal. The density of states at the Fermi level, averaged over about 0.1 eV, is 1.60 per eV per atom. Its spin polarisation is 12%, in favour of the minority spin."]}, "run_times": {"this_calculation": ["revPBE single point, 10 runs: from 3 s (6 atoms, 5×5×5 k-mesh, spin-polarised) to 59 s (12 atoms, 256 k-points, spin-polarised, light settings) on 4 vCPUs, summing to 3.0 min.", "revPBE relaxation (6 atoms, 8×8×8 k-mesh, spin-polarised, 6 steps): 9 s on 4 vCPUs (AMD EPYC).", "revPBE single point, 2 runs (spin-polarised, light settings): 13 s (6 atoms, 432 k-points) and 52 s (12 atoms, 216 k-points) on 4 vCPUs.", "revPBE single point (12 atoms, 864 k-points, spin-polarised): 8 s on 16 vCPUs (AMD EPYC).", "revPBE single point with band energies (6 atoms, 12×12×12 k-mesh, bands at 108 k-points, spin-polarised): 18 s on 4 vCPUs (AMD EPYC).", "Together these used 20 vCPU-minutes."]}}